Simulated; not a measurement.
{"formula": "BaSrTaN3", "space_group": "C2/c", "property": "dielectric response", "method": {"name": "r²SCAN perturbation theory, at 0 K", "program": "dft", "known_error": "In our tests against measurements, in r²SCAN, electronic permittivities over 5, in transition metals' compounds, were typically 16% too high (12 crystals)."}, "notes": ["The indices and the reflectance, at normal incidence, hold well below the gap and above the vibrations, and the polarisability is by Clausius and Mossotti's relation. A single permittivity is a mean over directions, and the single index and the reflectance follow from the mean electronic permittivity. The principal indices are listed lowest first, and the birefringence is their spread.", "Tensors have x along a and y in the plane of a and b, and a Born tensor is that of the atom at its site's listed position, with a row for each direction of the field. An element's sites are numbered in the structure's order.", "The listed frequencies are harmonic, at Γ and transverse, with each degenerate set given once, and a negative one is imaginary. Stability away from Γ wasn't calculated.", "The values leave out spin–orbit coupling.", "The remaining notes are on the crystal's structure and ground state.", "The gap in r²SCAN is typically 20 to 30% too narrow, by our tests."], "caution": "Some of these results are doubtful; see the notes after them.", "structure": {"cell": {"a": 6.156, "b": 12.045, "c": 5.786, "beta": 101.03}, "sites": [["Ba", "4e", 0, 0.2472, 0.25], ["Sr", "4e", 0, 0.5787, 0.25], ["Ta", "4e", 0, 0.9491, 0.25], ["N", "4e", 0, 0.7885, 0.25], ["N", "8f", 0.2099, 0.0374, 0.4932]], "relaxed_in": "r²SCAN", "starting_structure": "a calculated one from the Alexandria database"}, "values": {"static_permittivity": null, "electronic_permittivity": 6.39, "ionic_permittivity": null, "refractive_index": 2.53, "principal_refractive_indices": [2.411, 2.457, 2.707], "birefringence": 0.296, "reflectance_below_the_gap": 0.188, "electronic_polarisability_Å3_per_formula_unit": 16.1, "static_permittivity_tensor": null, "electronic_permittivity_tensor": [[5.97, 0, -0.46], [0, 6.04, 0], [-0.46, 0, 7.17]], "born_charges_e": [{"site": "Ba", "mean": 2.79, "tensor": [[2.59, 0, 0], [0, 2.88, 0], [-0.02, 0, 2.9]]}, {"site": "Sr", "mean": 2.61, "tensor": [[3.28, 0, 0.02], [0, 2.34, 0], [0.12, 0, 2.21]]}, {"site": "Ta", "mean": 4.42, "tensor": [[3.15, 0, -1.28], [0, 3.68, 0], [-1.45, 0, 6.42]]}, {"site": "N1", "mean": -3.15, "tensor": [[-2.19, 0, 0.41], [0, -4.75, 0], [0.69, 0, -2.53]]}, {"site": "N2", "mean": -3.33, "tensor": [[-3.42, -0.3, 0.42], [-0.39, -2.08, -0.55], [0.33, -0.98, -4.5]]}], "infrared_active_frequencies_cm-1": [-71, 51, 85, 105, 164, 183, 183, 217, 325, 400, 428, 487, 493, 629, 761], "permittivity_that_each_adds": null, "other_optical_frequencies_cm-1": [46, 64, 80, 95, 125, 158, 177, 184, 202, 210, 297, 322, 356, 485, 546, 610, 631, 774], "highest_polar_longitudinal_frequency_cm-1": 799}, "ground_state": {"method": "r²SCAN", "program": "dft", "energy_above_hull_meV_per_atom": 56, "magnetic_order": "none"}, "notes_on_the_results": {"notes": ["The static permittivity is too unsure to count as a result. A vibration at Γ is imaginary, at 71i cm⁻¹, so in r²SCAN the crystal would distort, unless zero-point motion or heat holds it. The ions' response holds only at a minimum. Moving the atoms along the vibration at 71i cm⁻¹ would lower the space group to Cc. From the electrons and the real vibrations alone, the static permittivity would be 15.8 along b, and from 17.2 to 56.3 in the plane of a and c, with a mean of 29.7. That leaves out a polar vibration that came out imaginary or at zero, so a real crystal's value may be far higher for a field along that vibration's dipole.", "The lowest optical vibration's kinetic energy is 63% N, 15% Sr, 12% Ta and 10% Ba, and the highest one's 99% N.", "By site, the lowest vibration's kinetic energy is 55% N1, 15% Sr, 12% Ta and 10% Ba.", "The structure's symmetry forbids piezoelectricity."]}, "run_times": {"this_property": ["r²SCAN DFPT Γ-point phonons, permittivity and Born charges with their ground state (12 atoms, 80 k-points, further k-points of its own for the field's response): 38 s on 16 vCPUs (Intel Xeon)."]}}